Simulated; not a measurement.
{"formula": "CuAuIn2Se4", "space_group": "I-42m", "property": "Mössbauer parameters", "of": {"nucleus": "197Au"}, "method": {"name": "r²SCAN+rVV10", "program": "dft", "known_error": "Those of linear gold(I) were 11 to 38% too small, and those of square-planar gold(III) up to 1.9 mm/s off, most of all where the measured one is near zero."}, "notes": ["Spin–orbit coupling is left out, which can move the gradients at and beside Au and In. In our tests it moved some heavy elements' by next to nothing, and Bi's in Bi₂Se₃ by over half.", "The line was fitted to shifts from −1.47 to +2.45 mm/s, so one outside that range may be further off.", "The remaining notes are on the crystal's structure and ground state.", "r²SCAN+rVV10 puts Cu's and Ag's filled d levels too high, so such a compound's gap is typically 0.6 to 1.1 eV too narrow, and can close."], "values": {"sites": {"Au": {"isomer_shift_mm_per_s": null, "quadrupole_splitting_mm_per_s": 0.14, "Vzz_1e21_V_per_m2": 1.29, "asymmetry": 0, "Vzz_axis": "along c"}}}, "structure": {"cell": {"a": 5.918, "c": 11.695}, "sites": [["Cu", "2a", 0, 0, 0], ["Au", "2b", 0, 0, 0.5], ["In", "4d", 0, 0.5, 0.25], ["Se", "8i", 0.2353, 0.2353, 0.1159]], "relaxed_in": "r²SCAN+rVV10", "starting_structure": "a calculated one from the Alexandria database"}, "ground_state": {"method": "r²SCAN+rVV10", "program": "dft", "energy_above_hull_meV_per_atom": 55, "magnetic_order": "none"}, "notes_on_the_results": {"notes": ["The parameters are for atoms at rest. Velocities are for the γ ray of 77.3 keV. The splitting has the sign of eQVzz, for the ground level's tabulated quadrupole moment Q of +547 mb (Stone, IAEA, INDC(NDS)-0833, 2021).", "At Au the isomer shift comes out as −2.08 mm/s.", "By Löwdin's projections in the DFT code, Au's d orbitals hold 9.81 electrons, and dxy + dx²−y² − (dxz + dyz)/2 − dz² is −0.03, with z along the axis of Vzz. These counts move charge from anions to cations, so they compare only between sites with like neighbours, and to about 0.03 electron. A positive imbalance makes Vzz more positive, but uneven p orbitals, which aren't counted, often outweigh it.", "The isomer shift is against a source in Pt, from the density at the nucleus by a straight line that is fitted to the measured shifts of 12 sites. It misses those by nearly a fifth of their range, so the shift isn't given as a value."]}, "run_times": {"this_property": ["r²SCAN+rVV10 single point with electric field gradients (8 atoms, 2,025 k-points): 5.3 min on 4 vCPUs (Intel Xeon).", "r²SCAN+rVV10 single point with electric field gradients on a coarser k-mesh as a check (8 atoms, 972 k-points): 68 s on 4 vCPUs (Intel Xeon).", "r²SCAN+rVV10 single point (8 atoms, 432 k-points): 46 s on 4 vCPUs (AMD EPYC).", "Together these used 29 vCPU-minutes."]}}